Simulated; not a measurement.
{"formula": "Pd3Pt2Cu6", "space_group": "R-3m", "property": "electric field gradients and quadrupole couplings", "method": {"name": "r²SCAN", "program": "our DFT code", "known_error": "These runs use's own PAW data, which differ from the ground state's."}, "notes": ["The gradients are for atoms at rest. Vzz is the tensor's principal value of largest size. A coupling is the size of eQVzz/h, for the isotope's tabulated quadrupole moment Q (Stone, IAEA, INDC(NDS)-0833, 2021). A site's number counts its element's sites in the structure's order.", "Spin–orbit coupling is left out, which can move the gradients at and beside Pt. In our tests it moved some heavy elements' by next to nothing, and Bi's in Bi₂Se₃ by over half.", "We haven't compared a gradient at Pt with measurement, so the known error doesn't cover it."], "structure": {"cell": {"a": 2.7, "c": 69.597}, "sites": [["Pd", "3a", 0, 0, 0], ["Pd", "6c", 0, 0, 0.2726], ["Pt", "6c", 0, 0, 0.4552], ["Cu", "6c", 0, 0, 0.091], ["Cu", "6c", 0, 0, 0.1806], ["Cu", "6c", 0, 0, 0.3637]], "relaxed_in": "r²SCAN", "starting_structure": "a calculated one from the Alexandria database"}, "values": {"sites": {"Pd1": {"Vzz_1e21_V_per_m2": null}, "Pd2": {"Vzz_1e21_V_per_m2": 0.84, "asymmetry": 0.0, "isotope": "105Pd", "quadrupole_coupling_size_MHz": 13.4, "highest_NQR_line_MHz": 4.02}, "Pt": {"Vzz_1e21_V_per_m2": 4.06, "asymmetry": 0.0, "Vzz_axis": "along c"}, "Cu1": {"Vzz_1e21_V_per_m2": -2.13, "asymmetry": 0.0, "isotope": "63Cu", "quadrupole_coupling_size_MHz": 11.3, "highest_NQR_line_MHz": 5.66}, "Cu2": {"Vzz_1e21_V_per_m2": -1.99, "asymmetry": 0.0, "isotope": "63Cu", "quadrupole_coupling_size_MHz": 10.6, "highest_NQR_line_MHz": 5.29}, "Cu3": {"Vzz_1e21_V_per_m2": -1.7, "asymmetry": 0.0, "isotope": "63Cu", "quadrupole_coupling_size_MHz": 9.05, "highest_NQR_line_MHz": 4.52}}}, "ground_state": {"method": "r²SCAN", "program": "our DFT code", "energy_above_hull_meV_per_atom": 37, "magnetic_order": "none"}, "notes_on_the_results": {"notes": ["In 10²¹ V/m², Vzz comes out as +0.68 (asymmetry 0.00) at Pd1. That isn't given as a value, since it changes much with the k-points.", "By Löwdin's projections in our DFT code, Pt's d orbitals hold 9.07 electrons, and dxy + dx²−y² − (dxz + dyz)/2 − dz² is −0.25, with z along the axis of Vzz. These counts move charge from anions to cations, so they compare only between sites with like neighbours, and to about 0.03 electron. A positive imbalance makes Vzz more positive, but uneven p orbitals, which aren't counted, often outweigh it.", "The gradient at Pd2 and Pt is what is left of large parts that cancel. In our repeats of gradients over 0.3 × 10²¹ V/m² that passed our other checks, our DFT code's and VASP's sizes differed by over a quarter at 3 of 36 sites of Pd.", "At Pd2, Cu1, Cu2 and Cu3, a coarser mesh of k-points may change the gradient by up to a quarter, or by 0.04 × 10²¹ V/m² where it is small."]}, "run_times": {"this_property": ["Our DFT code, r²SCAN single point with electric field gradients (11 atoms, 1,369 k-points): 73 s on 4 vCPUs (Intel Xeon).", "Our DFT code, r²SCAN single point with electric field gradients on a coarser k-mesh as a check (11 atoms, 784 k-points): 59 s on 4 vCPUs (Intel Xeon).", "Our DFT code, r²SCAN single point (11 atoms, 784 k-points): 42 s on 4 vCPUs (AMD EPYC).", "Together these used 12 vCPU-minutes."]}}